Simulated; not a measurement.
{"material": "amorphous SiO₂/largely crystalline HfO₂ with an oxide layer of 50% Lu and 50% Sc", "family": "dipole layers between amorphous silica and largely crystalline hafnia", "design": {"dopant": "Sc", "codopant": "Lu", "share": 50}, "added_cations_1e14_per_cm2": {"Lu": 3.63, "Sc": 3.63}, "method": "Learned potentials made this structure. NEP89 quenched the two films, and PET-MAD relaxed them, and then, with every mass set to 25 u, melted the middle of the stack at 5000 K, held it at 3200 K for 4.5 ps, cooled it to 1400 K in 9 ps and then to 100 K, and relaxed it. r²SCAN at 500 eV (PAW, Γ point, dipole correction) then relaxed it for up to 12 steps, towards 0.12 eV/Å. Atoms tagged 0 stayed where the potentials put them, and those tagged 2 moved as one body. The undoped stacks' and crystalline oxides' values were calculated beforehand in the DFT code, with the same PAW files. A threshold shift is the vacuum step of a blank, which is the same stack with a layer of HfO₂, less this stack's.", "check_against_measurements": "This method missed its check: for six elements, differences between mean shifts were 0.32 V off, where 0.25 was allowed and predicting no change gives 0.44. That supports a large change's direction, and not its size. The other quantities are unchecked. No measured shift was compared for Lu. Measured with Sc alone, in other stacks: −0.05 V for a whole film of its oxide, with fixed charge taken out (Adachi et al., ECS Transactions 11(4), 157, 2007).", "limits": "There is no silicon channel, gate metal or fixed charge, and the layer was put at the interface by hand. The potentials have no explicit long-range electrostatics. PET-MAD's energies favour large dipoles more than r²SCAN's do, so it probably exaggerates differences between layers. The slab's free faces can set its gap. The melt's height is fixed by an assumed volume for each oxide, which the added thickness mostly repeats.", "note": "This is one small glass. Its step scatters from glass to glass by 0.6 to 1.2 V, depending on the layer, so only the mean of many is a prediction. A state's shares are as the DFT code divides it among the atoms, and another division would give other shares.", "zero_of_the_shifts": "The blank only adds HfO₂ to HfO₂, which should shift nothing, yet its vacuum step lies 0.26 ± 0.05 V from that of the stack with no layer, for an unknown cause. So the zero of these shifts is unsure by about that much, and those from the blank were mostly more negative than the measured ones. This layer's mean shift is negative from the blank and positive from the stack with no layer, so the calculation doesn't show which way it moves a threshold.", "threshold_shift_of_all_cells_V": {"mean": -0.151, "standard_error": 0.079, "cells": 128, "mean_from_the_stack_with_no_layer": 0.113}, "r2SCAN": {"vacuum_step_hafnia_less_silica_eV": -1.427, "slab_gap_eV": 4.477, "highest_filled_state_shares": {"O": 0.93, "Si": 0.01, "Hf": 0.01, "Lu": 0.04, "Sc": 0.0}, "lowest_empty_state_shares": {"O": 0.4, "Si": 0.0, "Hf": 0.59, "Lu": 0.0, "Sc": 0.01}, "threshold_shift_V": 0.68, "largest_force_left_eV_per_angstrom": 0.221, "dopants": {"Lu": {"effective_coordination_number": 4.62, "oxygen_bond_angstrom": 2.163, "share_of_its_oxygens_on_Si": 0.67, "share_of_its_oxygens_on_Hf": 0.5}, "Sc": {"effective_coordination_number": 5.08, "oxygen_bond_angstrom": 2.087, "share_of_its_oxygens_on_Si": 0.23, "share_of_its_oxygens_on_Hf": 0.82}}, "Si_O_Si_bridges": 39, "oxygens_on_one_Si": 18, "O_O_bonds": 0}, "structure_from_the_learned_potentials": {"cell_angstrom": [10.5, 10.5, 29.0], "elements": "O Si Si O Si Si O O O O O O O O Si Si O Si O O Si O Si O O O O O O O O O Si Si Si Si O Si O O O O O O O O O Si Si Si O O Si O Si Si Si O O Si O Si O O O O O O O O Si O O O O Hf O Hf Hf O O Hf O O Hf O O O O O O O O O Hf O O O O Hf Hf O Hf Hf Hf O O Hf O Hf O O Hf Hf Hf O Hf O Hf Hf O Hf O O O O O O O O O O O O Hf O O Hf O O Hf Hf O O O Lu O Lu Sc O O Sc O Sc O O Lu Sc Lu O O O O O", "tags": "00111101010010011110101010000111100000111001111110000100010111100000100121211221211121122222111212121221122221222221121211111112212111122221121211111111111111111111", "positions_angstrom": [[3.792, 8.636, 7.811], [7.759, 6.128, 6.078], [9.552, 1.187, 9.543], [7.082, 8.656, 11.986], [10.489, 8.794, 9.084], [4.816, 9.613, 14.239], [2.529, 9.743, 5.882], [4.091, 5.14, 9.999], [0.84, 8.974, 7.685], [9.551, 7.463, 9.073], [9.82, 1.981, 8.213], [0.315, 0.647, 6.193], [9.492, 10.083, 9.261], [5.934, 2.507, 5.787], [5.158, 8.145, 8.552], [10.445, 0.586, 16.129], [8.235, 6.18, 12.646], [3.208, 0.926, 9.244], [1.566, 0.348, 12.453], [5.305, 6.587, 8.169], [1.624, 4.527, 12.791], [7.894, 6.068, 7.689], [4.094, 5.662, 11.556], [7.062, 10.428, 5.741], [3.368, 7.062, 11.776], [6.581, 5.103, 5.629], [7.075, 1.338, 7.939], [5.059, 8.904, 5.504], [7.426, 7.683, 5.669], [5.18, 8.206, 10.16], [6.243, 10.442, 10.199], [9.428, 0.556, 14.844], [7.422, 2.247, 11.429], [0.003, 4.905, 6.216], [1.467, 10.311, 6.966], [2.9, 5.617, 6.011], [6.392, 8.9, 7.809], [5.436, 4.038, 6.095], [3.21, 4.574, 12.396], [4.689, 9.487, 12.524], [6.018, 2.348, 10.542], [0.161, 3.307, 6.063], [8.515, 2.015, 5.89], [9.004, 5.367, 10.163], [1.159, 3.015, 12.343], [7.56, 3.676, 12.142], [2.639, 1.987, 10.377], [7.023, 5.054, 12.758], [6.07, 1.287, 9.273], [7.073, 1.446, 6.321], [10.377, 5.223, 7.815], [4.625, 1.343, 8.519], [3.629, 8.592, 6.175], [8.319, 2.009, 10.096], [6.535, 8.962, 6.17], [9.963, 1.967, 6.593], [4.356, 5.309, 8.434], [0.717, 5.671, 12.027], [9.2, 5.596, 5.495], [1.522, 1.693, 11.511], [3.26, 10.05, 10.036], [5.837, 9.253, 11.24], [7.941, 1.094, 12.419], [1.372, 5.433, 5.543], [4.016, 4.548, 5.424], [2.956, 5.472, 7.636], [5.168, 4.098, 7.71], [2.117, 0.875, 8.04], [0.092, 1.269, 10.786], [3.246, 7.139, 5.603], [9.157, 5.873, 8.668], [9.627, 8.467, 12.78], [4.374, 7.464, 23.576], [7.912, 6.425, 19.471], [0.876, 10.278, 23.532], [6.309, 10.331, 19.478], [0.903, 6.406, 19.592], [0.876, 3.658, 22.042], [4.376, 8.91, 22.055], [9.51, 3.616, 18.009], [6.128, 5.073, 21.56], [2.565, 5.243, 19.447], [0.82, 3.884, 19.928], [5.657, 5.599, 12.064], [4.375, 3.657, 22.044], [0.869, 9.756, 16.113], [6.712, 9.816, 17.58], [6.128, 10.323, 21.57], [0.875, 5.024, 23.517], [7.873, 10.277, 23.531], [7.878, 5.024, 23.517], [2.626, 5.072, 21.561], [1.106, 1.737, 16.319], [3.229, 1.066, 18.106], [4.282, 7.264, 17.012], [7.873, 2.22, 23.573], [6.146, 6.977, 17.724], [7.873, 7.464, 23.575], [5.815, 1.675, 18.884], [6.124, 6.32, 23.147], [9.801, 6.812, 11.422], [4.373, 2.218, 23.575], [0.876, 8.911, 22.057], [4.335, 2.757, 18.161], [7.737, 2.596, 18.271], [2.626, 2.543, 21.759], [9.626, 7.797, 21.765], [7.875, 8.911, 22.056], [9.624, 10.324, 21.575], [6.13, 5.532, 19.364], [6.124, 7.797, 21.764], [2.625, 10.324, 21.572], [9.625, 6.318, 23.147], [9.624, 1.076, 23.156], [2.625, 6.319, 23.147], [4.22, 3.0, 16.162], [9.572, 5.225, 19.352], [0.875, 2.22, 23.571], [9.643, 10.343, 19.438], [6.125, 1.072, 23.154], [4.201, 6.391, 19.137], [2.609, 10.161, 19.442], [4.469, 9.462, 19.902], [4.51, 5.599, 15.98], [0.866, 0.967, 19.352], [8.099, 1.134, 19.592], [7.881, 9.103, 19.936], [9.624, 2.545, 21.761], [4.379, 10.276, 23.529], [6.158, 4.108, 17.862], [4.376, 5.023, 23.517], [2.294, 6.38, 17.257], [2.751, 8.933, 17.766], [7.778, 3.944, 19.888], [7.561, 0.074, 15.953], [9.626, 5.072, 21.559], [6.123, 2.544, 21.76], [7.874, 3.659, 22.042], [2.626, 7.798, 21.765], [4.289, 3.902, 19.879], [0.83, 7.71, 18.06], [2.625, 1.074, 23.154], [9.719, 8.929, 18.08], [0.875, 7.464, 23.576], [2.445, 3.786, 17.98], [7.814, 7.976, 13.807], [0.974, 8.993, 19.878], [2.664, 4.594, 15.968], [8.05, 7.804, 17.776], [1.441, 4.674, 14.36], [9.752, 6.449, 17.659], [0.755, 2.621, 18.28], [6.799, 4.92, 14.345], [5.927, 3.997, 15.806], [4.53, 8.328, 15.236], [8.202, 8.583, 15.811], [9.766, 0.096, 12.749], [2.649, 0.163, 16.301], [2.582, 8.961, 11.584], [9.352, 0.86, 17.358], [3.767, 0.222, 14.718], [6.397, 9.98, 14.44], [7.092, 2.11, 16.348], [0.726, 8.447, 10.507]]}, "structure_after_r2SCAN": {"cell_angstrom": [10.5, 10.5, 29.0], "elements": "O Si Si O Si Si O O O O O O O O Si Si O Si O O Si O Si O O O O O O O O O Si Si Si Si O Si O O O O O O O O O Si Si Si O O Si O Si Si Si O O Si O Si O O O O O O O O Si O O O O Hf O Hf Hf O O Hf O O Hf O O O O O O O O O Hf O O O O Hf Hf O Hf Hf Hf O O Hf O Hf O O Hf Hf Hf O Hf O Hf Hf O Hf O O O O O O O O O O O O Hf O O Hf O O Hf Hf O O O Lu O Lu Sc O O Sc O Sc O O Lu Sc Lu O O O O O", "tags": "00111101010010011110101010000111100000111001111110000100010111100000100121211221211121122222111212121221122221222221121211111112212111122221121211111111111111111111", "positions_angstrom": [[3.792, 8.636, 7.811], [7.759, 6.128, 6.078], [9.602, 1.256, 9.581], [7.19, 8.614, 11.932], [10.498, 8.836, 9.086], [4.962, 9.92, 14.046], [2.529, 9.743, 5.882], [4.053, 5.132, 9.994], [0.84, 8.974, 7.685], [9.598, 7.464, 9.09], [9.82, 1.981, 8.213], [0.315, 0.647, 6.193], [9.496, 10.122, 9.329], [5.934, 2.507, 5.787], [5.158, 8.145, 8.552], [10.786, 0.636, 15.809], [8.4, 6.127, 12.345], [3.218, 0.921, 9.23], [1.669, 0.288, 12.417], [5.305, 6.587, 8.169], [1.717, 4.51, 12.73], [7.894, 6.068, 7.689], [4.162, 5.638, 11.545], [7.062, 10.428, 5.741], [3.472, 7.04, 11.841], [6.581, 5.103, 5.629], [7.075, 1.338, 7.939], [5.059, 8.904, 5.504], [7.426, 7.683, 5.669], [5.217, 8.204, 10.155], [6.341, 10.418, 10.128], [9.735, 0.601, 14.554], [7.501, 2.24, 11.455], [0.003, 4.905, 6.216], [1.467, 10.311, 6.966], [2.9, 5.617, 6.011], [6.392, 8.9, 7.809], [5.436, 4.038, 6.095], [3.349, 4.55, 12.471], [4.804, 9.562, 12.4], [6.127, 2.317, 10.525], [0.161, 3.307, 6.063], [8.515, 2.015, 5.89], [9.063, 5.309, 10.123], [1.282, 2.975, 12.365], [7.462, 3.573, 12.391], [2.732, 1.987, 10.383], [7.146, 5.137, 12.612], [6.074, 1.271, 9.254], [7.073, 1.446, 6.321], [10.377, 5.223, 7.815], [4.625, 1.343, 8.519], [3.629, 8.592, 6.175], [8.515, 2.238, 10.191], [6.535, 8.962, 6.17], [9.963, 1.967, 6.593], [4.356, 5.309, 8.434], [0.915, 5.593, 11.809], [9.2, 5.596, 5.495], [1.631, 1.662, 11.522], [3.296, 10.033, 9.984], [5.961, 9.242, 11.181], [8.037, 1.002, 12.323], [1.372, 5.433, 5.543], [4.016, 4.548, 5.424], [2.956, 5.472, 7.636], [5.168, 4.098, 7.71], [2.117, 0.875, 8.04], [0.235, 1.242, 10.738], [3.246, 7.139, 5.603], [9.157, 5.873, 8.668], [9.766, 8.305, 12.711], [4.69, 7.658, 23.21], [8.223, 6.606, 19.156], [1.193, 10.472, 23.165], [6.615, 10.55, 19.126], [1.187, 6.589, 19.277], [1.192, 3.852, 21.675], [4.693, 9.104, 21.688], [9.814, 3.791, 17.647], [6.445, 5.267, 21.194], [2.827, 5.39, 19.063], [1.142, 4.049, 19.542], [5.759, 5.568, 11.91], [4.692, 3.851, 21.677], [1.167, 9.769, 15.814], [7.029, 10.035, 17.25], [6.444, 10.517, 21.204], [1.192, 5.218, 23.15], [8.19, 10.471, 23.165], [8.194, 5.219, 23.15], [2.943, 5.266, 21.194], [1.463, 1.753, 15.973], [3.606, 1.173, 17.699], [4.515, 7.468, 16.84], [8.19, 2.414, 23.206], [6.424, 7.208, 17.455], [8.19, 7.658, 23.209], [6.134, 1.89, 18.53], [6.441, 6.514, 22.78], [9.987, 6.77, 11.288], [4.69, 2.412, 23.208], [1.192, 9.106, 21.69], [4.633, 2.914, 17.774], [8.044, 2.781, 17.924], [2.943, 2.737, 21.393], [9.942, 7.991, 21.399], [8.192, 9.105, 21.689], [9.941, 10.518, 21.209], [6.441, 5.721, 19.037], [6.441, 7.991, 21.397], [2.942, 10.518, 21.206], [9.941, 6.512, 22.78], [9.94, 1.27, 22.789], [2.942, 6.513, 22.78], [4.589, 3.275, 15.801], [9.882, 5.397, 18.99], [1.192, 2.414, 23.205], [9.964, 10.547, 19.086], [6.442, 1.266, 22.787], [4.488, 6.562, 18.845], [2.916, 10.354, 19.1], [4.787, 9.654, 19.545], [4.802, 5.916, 15.666], [1.205, 1.162, 18.981], [8.415, 1.333, 19.246], [8.184, 9.3, 19.569], [9.941, 2.739, 21.395], [4.696, 10.47, 23.162], [6.481, 4.32, 17.518], [4.693, 5.217, 23.151], [2.578, 6.501, 17.01], [3.018, 9.038, 17.532], [8.087, 4.132, 19.529], [7.856, 0.242, 15.602], [9.943, 5.266, 21.193], [6.44, 2.738, 21.394], [8.191, 3.853, 21.676], [2.943, 7.992, 21.398], [4.573, 4.057, 19.494], [1.104, 7.897, 17.738], [2.942, 1.268, 22.788], [10.014, 9.105, 17.766], [1.192, 7.658, 23.209], [2.747, 3.919, 17.574], [7.904, 7.792, 13.731], [1.267, 9.198, 19.542], [2.998, 4.816, 15.602], [8.327, 8.017, 17.528], [1.446, 4.798, 14.267], [10.035, 6.625, 17.33], [1.049, 2.766, 17.838], [7.043, 5.516, 14.197], [6.269, 4.246, 15.523], [4.415, 8.833, 15.184], [8.457, 8.722, 15.533], [9.876, -0.083, 12.524], [3.011, 0.134, 15.95], [2.691, 8.943, 11.558], [9.707, 1.002, 17.03], [4.044, 0.688, 14.366], [6.552, 10.078, 14.272], [7.419, 2.307, 15.995], [0.798, 8.502, 10.47]]}, "run_times": ["melt and quench of 2 cells with the learned potential PET-MAD, 64 runs (164 atoms): 2,068 to 5,318 s each on 4 vCPUs (AMD EPYC, Intel Xeon).", "r²SCAN relaxation, 128 runs (164 atoms): 130 to 958 s each on 16 vCPUs (AMD EPYC, Intel Xeon).", "HSE06 single point, 4 runs (164 atoms): 495 to 709 s each on 16 vCPUs (AMD EPYC)."]}